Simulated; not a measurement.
{"formula": "Mo3Mn3B8", "space_group": "Pmm2", "property": "altermagnetism and spin splitting", "method": {"name": "r²SCAN", "program": "dft", "known_error": "Its classing of a given order agreed with a second analysis for all 137 antiferromagnets in our tests, so it is as sure as the calculated order and structure."}, "notes": ["The remaining notes are on the crystal's structure and ground state.", "r²SCAN can give a metal moments that are too large, or that the real one lacks, and can choose the wrong order."], "caution": "The crystal's structure or ground state is in some doubt; see the notes after the results.", "structure": {"cell": {"a": 3.027, "b": 3.113, "c": 13.175}, "sites": [["Mo", "1a", 0, 0, 0], ["Mo", "1b", 0, 0.5, 0.3168], ["Mo", "1c", 0.5, 0, 0.8072], ["Mn", "1a", 0, 0, 0.6225], ["Mn", "1d", 0.5, 0.5, 0.135], ["Mn", "1d", 0.5, 0.5, 0.4993], ["B", "1a", 0, 0, 0.1752], ["B", "1a", 0, 0, 0.4592], ["B", "1b", 0, 0.5, 0.7364], ["B", "1b", 0, 0.5, 0.8748], ["B", "1c", 0.5, 0, 0.2479], ["B", "1c", 0.5, 0, 0.3868], ["B", "1d", 0.5, 0.5, 0.6645], ["B", "1d", 0.5, 0.5, 0.9504]], "relaxed_in": "r²SCAN", "starting_structure": "a calculated one from the Materials Project"}, "values": {"is_altermagnet": false, "largest_spin_moment_within_a_sphere_μB": 2.48}, "ground_state": {"method": "r²SCAN", "program": "dft", "energy_above_hull_meV_per_atom": 26, "magnetic_order": "antiferromagnetic", "kind_of_order_is_decided_in_this_method": false}, "notes_on_the_results": {"notes": ["In the calculated order, spins are parallel out to 6.92 Å, and opposed in all of the Mn1–Mn2 pairs at 7.09 Å and in none of the Mn2–Mn3 pairs at 7.73 Å. An element's sites are numbered as they come in the structure. The real crystal's pattern can be another.", "It isn't an altermagnet, since a translation takes one spin's atoms to the other's, which makes the two spins' bands the same at every k-point. None of the orders that were searched is one.", "The remaining notes are on the crystal's structure and ground state.", "The magnetic order is undecided, since the lowest states are too close to rank with confidence."]}}